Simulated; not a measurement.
{"material": "amorphous Pb₄₀Bi₃₅Ga₂₅ oxide", "nominal_atomic_percent": {"Bi": 15.22, "Ga": 10.87, "O": 56.52, "Pb": 17.39}, "how_its_cells_were_made": "The learned potential PET-MAD-S 1.6 cooled 6 melts of about 100 atoms (starting temperature 3800 to 4300 K) at 84 to 96 K/ps, with its pressure corrected to DFT's, to 45% of their starting temperature, and then to 300 K in a few ps. VASP, in r²SCAN+rVV10 without spin, then relaxed each glass's atoms and volume at 0 K. Springs kept the hot anions from pairing. So fast a quench leaves more disorder than a real glass has, and the composition may really crystallise or unmix.", "cell": "Number 5 of 6. One cell's values scatter about the glass's.", "atoms_in_the_cell": {"Bi": 15, "Ga": 11, "O": 57, "Pb": 18}, "structure": {"method": "A learned potential's quench, last relaxed in r²SCAN+rVV10 by our DFT code.", "cubic_cell_side_angstrom": 12.209, "positions_angstrom": {"Bi": [[7.13, 1.49, 10.29], [4.33, 3.12, 8.78], [4.49, 6.1, 7.15], [5.36, 0.09, 7.12], [4.76, 1.03, 3.71], [10.67, 7.12, 10.31], [9.54, 12.04, 8.78], [2.99, 10.2, 0.57], [7.96, 5.09, 1.22], [0.05, 11.69, 1.83], [11.04, 9.25, 4.17], [10.97, 5.38, 4.22], [0.44, 7.35, 7.18], [9.27, 10.41, 12.15], [8.24, 2.71, 6.77]], "Ga": [[9.91, 7.78, 1.61], [9.39, 8.9, 7.54], [7.82, 2.56, 3.04], [5.45, 9.78, 4.63], [9.58, 1.73, 0.57], [7.94, 8.54, 4.71], [8.53, 6.02, 6.71], [2.18, 2.08, 2.11], [3.05, 9.2, 6.99], [1.84, 5.12, 3.59], [9.61, 3.48, 10.14]], "O": [[10.13, 5.1, 6.39], [1.61, 2.75, 0.49], [0.5, 7.2, 9.5], [4.46, 10.36, 11.34], [3.8, 10.55, 7.91], [10.58, 5.02, 10.11], [3.75, 1.1, 1.92], [7.12, 4.25, 2.99], [9.52, 6.09, 2.24], [0.97, 1.01, 2.98], [5.82, 11.81, 9.1], [6.33, 6.43, 1.7], [9.15, 8.79, 3.23], [10.5, 10.27, 10.47], [12.08, 2.13, 6.2], [11.4, 11.59, 7.97], [8.7, 1.97, 4.52], [2.67, 3.14, 10.07], [6.27, 8.44, 3.6], [10.96, 12.05, 4.61], [8.73, 0.52, 6.91], [3.06, 6.42, 3.89], [9.46, 9.22, 5.74], [4.0, 8.93, 5.4], [3.89, 8.69, 1.78], [7.5, 10.77, 11.13], [1.66, 5.56, 11.93], [1.23, 9.24, 6.64], [6.36, 1.99, 7.47], [8.48, 10.25, 8.37], [10.48, 2.29, 11.29], [2.61, 3.46, 3.28], [8.62, 7.31, 8.03], [11.31, 6.85, 0.12], [11.6, 7.29, 4.81], [7.84, 6.73, 5.15], [4.83, 11.18, 3.63], [0.81, 4.72, 5.14], [7.35, 4.88, 7.58], [0.87, 12.12, 12.19], [8.01, 0.97, 12.2], [7.79, 3.62, 10.51], [11.14, 8.64, 8.05], [3.39, 4.28, 7.19], [0.35, 5.44, 2.53], [5.33, 1.46, 11.27], [10.55, 0.66, 1.71], [6.92, 9.88, 5.67], [6.56, 1.25, 2.7], [9.79, 2.71, 8.45], [1.79, 8.91, 11.62], [11.41, 8.8, 2.0], [9.08, 3.03, 1.76], [2.92, 7.44, 7.7], [4.95, 5.67, 9.13], [8.91, 8.34, 0.16], [3.72, 1.24, 7.83]], "Pb": [[8.64, 11.78, 4.88], [0.74, 1.67, 10.85], [0.98, 7.49, 1.18], [11.06, 1.99, 3.93], [0.37, 12.09, 6.17], [2.07, 2.89, 5.67], [5.81, 6.03, 3.86], [5.97, 12.15, 0.64], [2.56, 8.51, 3.71], [11.91, 4.58, 0.45], [11.6, 3.87, 7.65], [2.55, 7.09, 10.4], [6.15, 8.59, 1.36], [3.55, 11.83, 9.79], [6.52, 9.68, 9.52], [0.23, 10.08, 9.4], [7.15, 5.78, 9.6], [3.33, 4.04, 12.0]]}}, "density": {"method": "The volume that VASP's r²SCAN+rVV10 gave after the learned potential's quench.", "known_error": "It was 4% from the measured density (root mean square) in 45 oxide glasses and dense films.", "g_per_cm3": 7.8}, "thermal_conductivity": {"method": "Calculated by the harmonic theory of Allen and Feldman, in r²SCAN+rVV10 without spin, by our plane-wave PAW DFT code. That relaxed the cell's atoms again at its volume, to 0.003 eV/Å, and found its force constants by perturbation theory, at 500 eV and Γ. They were interpolated to 4×4×4 wavevectors, with the long-ranged forces of the Born charges. A mode's diffusivity sums its couplings to the others by the heat flux, and we gave that sum's delta function a Gaussian's standard deviation of 0.69 meV, which is four spacings of the lower half of the modes. The modes have Bose–Einstein statistics, and the structure is frozen at every temperature. Anharmonicity, the long free paths of sound waves, any electrons' heat and a film's interfaces are left out.", "known_error": "It usually reads low, and it failed its check on films. For about 55 bulk oxide glasses at room temperature, it gave a median 0.8 of the measured value, and 0.65 to 1.1 for eight in ten. About a quarter of those were measured as diffusivities, which we multiplied by our own heat capacities. For 19 oxide and nitride films the median was 0.8 too, but that range was 0.5 to 1.6, and it predicted the changes between one laboratory's films no better than assuming none. In–Zn and In–Ga–Zn oxides read 0.45 to 0.75, and no oxide of Hf or Zr could be checked. Other temperatures are nearly unchecked, and the cold values can be much lower still, as Si₃N₄'s was at 100 K.", "cautions": ["Some of these results are doubtful; see the notes after them."], "at_300_k_w_per_m_k": 0.379, "along_x_y_and_z_at_300_k_w_per_m_k": [0.368, 0.398, 0.372], "by_temperature_w_per_m_k": {"100 K": 0.243, "150 K": 0.298, "200 K": 0.336, "250 K": 0.361, "300 K": 0.379, "400 K": 0.401, "500 K": 0.412, "600 K": 0.419}, "notes_on_the_results": {"cautions": ["In this cell, some interpolated modes away from Γ are imaginary, and are left out."]}}, "dielectric_response": {"method": "Perturbation theory in r²SCAN+rVV10 by our DFT code, on a shifted 2×2×2 mesh, with the ions' part from the harmonic modes at Γ. One soft mode can dominate that part in a cell.", "known_error": "These weren't themselves checked against measurements. In 356 oxide cells both constants were a median 2% above those of a method in VASP, whose static constant erred by about 25% against measured oxides. That one was 1.6 to 1.8 times too high for five of nine films with much La or Zr, and only 0.4 to 0.6 of the four highest measured constants, those of Nb₂O₅, SrTa₂O₆, LaLuO₃ and a bismuth borate.", "electronic_dielectric_constant": 4.86, "static_dielectric_constant": 22.8, "mean_born_charges_e": {"Bi": 3.56, "Ga": 2.98, "O": -2.41, "Pb": 2.85}}, "run_times": ["r²SCAN+rVV10 relaxation, perturbation theory with a field and Allen–Feldman sums in our DFT code (101 atoms): 989 s on 16 vCPUs (AMD EPYC)."]}